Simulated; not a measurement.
{"formula": "HoH2", "space_group": "Fm-3m", "property": "Bader charges", "method": {"name": "r²SCAN, with Bader's analysis of the density", "program": "our DFT code", "known_error": "In our tests on ten compounds of lanthanides with 4f in the core, our DFT code's charge on the lanthanide was 0.03 to 0.08 e higher than VASP's, and no other element's differed by more."}, "notes": ["A Bader charge is not an oxidation state: in a salt it's usually smaller, and in an alloy it also counts how the atoms share the space.", "Our own script averages the atoms' charges, and gives any maximum of the density on a bond between two like atoms of a non-metal or metalloid to those atoms.", "Electrons between the atoms, as in an electride, count as an atom's unless the density has a maximum there.", "The remaining notes are on the crystal's structure and ground state.", "Ho is calculated as trivalent, with its 4f electrons held in the core, so their moment and levels are left out. Its PAW file is pslibrary's, regenerated with an added f projector that was set by agreement with VASP."], "structure": {"cell": {"a": 5.139}, "sites": [["Ho", "4a", 0, 0, 0], ["H", "8c", 0.25, 0.25, 0.25]], "relaxed_in": "r²SCAN", "starting_structure": "a measured one from the Crystallography Open Database"}, "values": {"mean_charges_e": {"Ho": 1.65, "H": -0.82}, "mean_basin_volumes_Å3": {"Ho": 16.4, "H": 8.8}}, "ground_state": {"method": "r²SCAN", "program": "our DFT code", "energy_above_hull_meV_per_atom": 0, "magnetic_order_without_4f_moments": "none"}, "run_times": {"this_property": ["Our DFT code, r²SCAN single point with Bader charges (3 atoms, 18×18×18 k-mesh): 4 s on 4 vCPUs (AMD EPYC)."]}}